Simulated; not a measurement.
{"formula": "Na2Ca3Br8", "space_group": "C2/m", "property": "band gap", "method": {"name": "HSE06, without phonons or spin–orbit coupling, but for the values that name the coupling", "program": "dft"}, "notes": ["The change that spin–orbit coupling makes to the gap is from HSE06 made self-consistent with it."], "caution": "The crystal's structure or ground state is in some doubt; see the notes after the results.", "values": {"band_gap_eV": 5.78, "gap_type": "direct", "valence_top_at": "Γ", "conduction_bottom_at": "Γ", "least_direct_gap_eV": 5.78, "band_gap_with_spin_orbit_eV": 5.65, "least_direct_gap_with_spin_orbit_eV": 5.65}, "structure": {"cell": {"a": 13.383, "b": 8.446, "c": 7.217, "beta": 92.49}, "sites": [["Na", "4i", 0.2825, 0, 0.9769], ["Ca", "2a", 0, 0, 0], ["Ca", "4h", 0, 0.2547, 0.5], ["Br", "4i", 0.1198, 0, 0.3385], ["Br", "4i", 0.3789, 0, 0.6369], ["Br", "8j", 0.126, 0.2319, 0.8375]], "relaxed_in": "r²SCAN+rVV10", "starting_structure": "a calculated one from the Alexandria database"}, "ground_state": {"method": "r²SCAN+rVV10", "program": "dft", "energy_above_hull_meV_per_atom": 19, "band_gap_eV": 5.24, "magnetic_order": "none"}, "notes_on_the_results": {"notes": ["The remaining notes are on the crystal's structure and ground state.", "The crystal's relaxation moved far from the starting structure."], "on_the_method": {"known_error": "In our tests on ten ionic halides to which it gave 4 to 6 eV, HSE06 was 1.1 to 2.6 eV narrower than the measured band gap."}}, "run_times": {"this_property": ["HSE06 single point with band energies, 2 runs (13 atoms): 16 s (18 k-points, bands at 5 k-points) and 16 s (12 k-points, bands at 4 k-points) on 16 vCPUs (AMD EPYC).", "r²SCAN+SOC single point with band energies (13 atoms, 18 k-points, with a search for the band edges over many further k-points): 10 s on 16 vCPUs (AMD EPYC).", "HSE06+SOC single point (13 atoms, 12 k-points): 50 s on 16 vCPUs (AMD EPYC).", "r²SCAN single point, 2 runs (13 atoms): 5 s (30 k-points) and 11 s (96 k-points) on 4 vCPUs (AMD EPYC).", "r²SCAN single point with band energies (13 atoms, 30 k-points, bands at 65 k-points): 11 s on 16 vCPUs (AMD EPYC).", "r²SCAN single point with band energies (13 atoms, 30 k-points, bands at 5 k-points): 7 s on 4 vCPUs (AMD EPYC).", "Together these used 29 vCPU-minutes."]}}